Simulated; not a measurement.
{"formula": "SrPb5S6", "space_group": "C2/m", "property": "orbital make-up of the electronic states", "method": {"name": "r²SCAN+rVV10, with Löwdin's projections of the states", "program": "our DFT code", "known_error": "In our tests on 61 crystals, our DFT code and VASP agreed within 0.05 eV on a centre and 1 point on a share nine times in ten, but another choice of orbitals often changes a share by 10 to 60% of itself, and typically moves a centre by 0.1 eV, or by 0.3 for an early metal's d and 0.7 for a metal's p."}, "notes": ["Our DFT code projects the states on free atoms' orbitals, made orthogonal by Löwdin's method, and our own script averages over energy, so counts and shares are approximate.", "A shell's centre is the mean energy of the middle 80% of its filled states, over all its element's atoms, and its marks are the means around their 10% and 90% points. Its count includes its share of the bonds, so a formally empty shell has one too.", "Energies are from the valence-band top, and states are counted down to −17 eV. A shell may have gaps between its marks, so its centre is a mean and needn't be a level. Weight in a distant band can pull a mark far out, and the centre too.", "The shares of the highest filled and the lowest empty state are means over any states that are degenerate with them. Those within 0.3 eV can differ, since a flatter band nearby can outweigh that state.", "The rest of the states lies in shells that aren't named, such as most elements' outer s, or in no orbital, as between the atoms. Most metals' empty p shells aren't projected on, so their neighbours' counts and shares take in part of that weight.", "The empty d shell of Sr is projected on for the shares, and not for the counts.", "The d shell of Sr is wide enough to take in part of the neighbours' states, so its weight in the filled states can be too high.", "These states are calculated without spin–orbit coupling, which would split Pb 6p.", "The remaining notes are on the crystal's structure and ground state.", "Without spin–orbit coupling, the gap in r²SCAN+rVV10 of a compound of Pb, Bi or Po can be far wider than the real one, as it is in PbTe and Bi₂Te₃.", "With spin–orbit coupling a gap in r²SCAN+rVV10 is usually too narrow, so it needn't be nearer the real one than the gap without."], "structure": {"cell": {"a": 7.296, "b": 12.637, "c": 7.298, "beta": 109.47}, "sites": [["Sr", "2a", 0, 0, 0], ["Pb", "2d", 0, 0.5, 0.5], ["Pb", "4g", 0, 0.3334, 0], ["Pb", "4h", 0, 0.1668, 0.5], ["S", "4i", 0.2495, 0, 0.7503], ["S", "8j", 0.2493, 0.1665, 0.2491]], "relaxed_in": "r²SCAN+rVV10", "starting_structure": "a calculated one from the Alexandria database"}, "values": {"filled_shells": {"Pb 6s": {"electrons_per_atom": 1.9, "centre_eV": -7.09, "lower_mark_eV": -9.5, "upper_mark_eV": -1.2}, "Pb 6p": {"electrons_per_atom": 1.5, "centre_eV": null, "lower_mark_eV": null, "upper_mark_eV": -1.6}, "S 3p": {"electrons_per_atom": 4.8, "centre_eV": -2.34, "lower_mark_eV": -5.0, "upper_mark_eV": -0.9}}, "shares_within_0.3_eV_of_the_valence_band_top_percent": {"S 3p": 63, "Pb 6s": 25, "Pb 6p": 5, "Sr 4d": 4, "the rest": 3}, "shares_within_0.3_eV_of_the_conduction_band_bottom_percent": {"Pb 6p": 70, "S 3p": 7, "Pb 6s": 1, "the rest": 22}, "shares_of_the_highest_filled_state_percent": {"S 3p": 63, "Pb 6s": 27, "Sr 4d": 5, "Pb 6p": 2, "the rest": 3}, "shares_of_the_lowest_empty_state_percent": {"Pb 6p": 75, "S 3p": 2, "the rest": 23}}, "ground_state": {"method": "r²SCAN+rVV10", "program": "our DFT code", "energy_above_hull_meV_per_atom": 6, "magnetic_order": "none"}, "notes_on_the_results": {"notes": ["Part of Pb 6p lies far down, among the s bands, which pull its lower mark down to −12.4 eV, and can pull its centre too, which comes out at −4.23 eV, so neither is given as a value."]}, "run_times": {"this_property": ["Our DFT code, r²SCAN+rVV10 single point with density of states, 2 runs (12 atoms, 4×4×4 k-mesh, 648-point k-mesh for the density of states): 36 to 68 s each on 16 vCPUs (Intel Xeon).", "Of these, the runs added for the analysis of the shells (methods run: r²SCAN+rVV10) used 18 vCPU-minutes.", "Of these, the runs added for the analysis of the band edges (methods run: r²SCAN+rVV10) used 9.6 vCPU-minutes.", "A calculation may also rest on runs that weren't added for it."]}}